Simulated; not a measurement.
{"formula": "Ba2EuSbO6", "space_group": "Fm-3m", "property": "relaxed structure and ground state", "method": {"name": "revPBE", "program": "dft", "in_general": "The crystal is relaxed with density functional theory in a plane-wave PAW code, using revPBE, a GGA functional, with spin. DFT starts from a learned potential's guess (PET-MAD or PET-OMat) where that lies near the starting structure, and from the starting structure too where the guess goes far. A few collinear magnetic orders are tried wherever a moment survives, and the relaxation keeps the starting symmetry unless such an order lowers it. All this is at 0 K, for perfectly ordered crystals, without zero-point energy, spin–orbit coupling, a Hubbard U or long-range dispersion forces.", "caveats": ["The ground state's runs didn't search the filling of the open d or f shell, so a state of lower energy, perhaps with a gap, may have been missed."]}, "notes": ["Eu's 4f electrons are in the valence. Functionals often place such levels poorly, and we haven't tested revPBE on them."], "caution": "Some of these results are doubtful; see the notes after them.", "structure": {"cell": {"a": 8.653}, "sites": [["Ba", "8c", 0.25, 0.25, 0.25], ["Eu", "4a", 0, 0, 0], ["Sb", "4b", 0.5, 0.5, 0.5], ["O", "24e", 0.2656, 0, 0]], "relaxed_in": "revPBE", "starting_structure": "a measured one from the Crystallography Open Database", "before_relaxation": {"space_group": "Fm-3m", "cell": {"a": 8.489}, "sites": [["Ba", "8c", 0.25, 0.25, 0.25], ["Eu", "4a", 0, 0, 0], ["Sb", "4b", 0.5, 0.5, 0.5], ["O", "24e", 0.265, 0, 0]]}}, "values": {"volume_Å3_per_atom": 16.2, "density_g_per_cm3": 6.61, "formation_energy_eV_per_atom": -2.286, "band_gap_eV": 0.0, "magnetic_order": "ferromagnetic", "net_spin_moment_μB_per_formula_unit": 6.0, "largest_atomic_spin_moment_μB": 5.97}, "measured": ["Measured at an unlisted temperature: a = 8.489 Å (Zeitschrift für anorganische und allgemeine Chemie 510, 194, 1984; COD 1535913). The relaxed volume is 5.9% larger. In the measured cell, the relaxed fractional coordinates put every atom within 0.01 Å of its measured place."], "notes_on_the_results": {"notes": ["Relaxed Ba₂EuSbO₆: space group Fm-3m, 10 atoms in the primitive cell, 16.20 Å³ per atom, 6.61 g/cm³", "Neighbours: Ba has 12 O at 3.06 Å [BaO₁₂ cuboctahedron]. Eu has 6 O at 2.30 Å [EuO₆ octahedron]. Sb has 6 O at 2.03 Å [SbO₆ octahedron]. O has 1 Sb at 2.03 Å, 1 Eu at 2.30 Å and 4 Ba at 3.06 Å. The shortest Ba–Eu distance is 3.75 Å and Ba–Sb 3.75 Å.", "Formation energy: −2.286 eV per atom, from bcc Ba (space group Im-3m), bcc Eu (space group Im-3m, antiferromagnetic in revPBE), rhombohedral Sb (space group R-3m) and O₂ molecules.", "A moment of about 6 μB marks Eu as trivalent, or nearly so. The real trivalent ion has no moment in its ground state, since its orbital moment, which is left out here, cancels its spin. Functionals also tend to put its one empty majority-spin 4f level too low, which can make a gap far too narrow.", "Magnetism: ferromagnetic, with a net moment of 6.00 μB per formula unit (μ₀M = 0.432 T). The moments within atomic spheres, whose radii are about 0.4 of each atom's shortest bond and so grow with it, are Eu 5.97, O −0.03 μB.", "This is the lowest state found from eight collinear starts. On the structure relaxed from parallel spins, rougher runs with fewer k-points give the states these energies in meV per Eu, by the share of Eu–Eu pairs that are opposed: parallel, 0; 1/4 at 6.12 Å, +11.9; half at 6.12 Å, +16.9; 2/3 at 6.12 Å, +32. With each relaxed and with the full k-points, the best other state of short period lies 15.0 meV per Eu higher. An order that turns over less often, as with two layers up and two down, or unevenly, as with one spin in four, lies closer to parallel spins, at +11.0 meV per Eu with the full k-points, but isn't counted as the best other state.", "Band gap (revPBE): none, so it is a metal. The density of states at the Fermi level, averaged over about 0.1 eV, is 0.77 per eV per atom. Its spin polarisation is 100%, in favour of the majority spin. It is a half-metal: the minority spin has a gap of 3.67 eV, with the Fermi level 0.78 eV above the gap's lower edge."], "on_the_method": {"caveats": ["A moment of about 6 μB marks Eu as trivalent, or nearly so. The real trivalent ion has no moment in its ground state, since its orbital moment, which is left out here, cancels its spin. Functionals also tend to put its one empty majority-spin 4f level too low, which can make a gap far too narrow."]}}, "run_times": {"this_calculation": ["revPBE single point, 4 runs (spin-polarised): from 3 s (10 atoms, 4×4×4 k-mesh) to 29 s (20 atoms, 64 k-points, light settings) on 4 vCPUs (AMD EPYC), summing to 40 s.", "revPBE single point, 3 runs (spin-polarised): from 24 s (20 atoms, 256 k-points) to 88 s (40 atoms, 128 k-points) on 16 vCPUs, summing to 2.4 min.", "revPBE relaxation (10 atoms, 6×6×6 k-mesh, spin-polarised, 5 steps): 9 s on 4 vCPUs (AMD EPYC).", "revPBE single point, 8 runs (spin-polarised): from 4 s (10 atoms, 128 k-points, light settings) to 9 s (10 atoms, 8×8×8 k-mesh) on 4 vCPUs (AMD EPYC), summing to 47 s.", "revPBE relaxation, 2 runs (spin-polarised, 4 steps): 29 s (20 atoms, 108 k-points) and 2.7 min (40 atoms, 100 k-points) on 16 vCPUs (AMD EPYC).", "revPBE single point with band energies, 2 runs (10 atoms, 8×8×8 k-mesh, spin-polarised): 14 s (bands at 2 k-points) and 24 s (bands at 68 k-points) on 4 vCPUs (AMD EPYC).", "Together these used 98 vCPU-minutes."]}}